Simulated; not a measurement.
{"formula": "Mg5Au", "space_group": "P-62m", "property": "relaxed structure and formation energy", "method": {"name": "r²SCAN", "program": "dft", "known_error": "On alloys and other crystals with few anions or none in our tests, it missed measured formation enthalpies by 0.05 eV per atom and volumes by 1.5% on average. Its competing phases and elements may have used any of our builds. Put on one zero, their energies agreed within 0.13 meV per atom in nine of ten, but about one magnetic run in fifty ended in another state."}, "notes": ["A learned potential took the relaxation's first steps, and DFT finished it. No distortion of lower symmetry was looked for, except any that an order of spins or orbitals brings, so the crystal may be unstable against one.", "The values with spin–orbit coupling rest on a further run, with no atom moved. All the others leave it out.", "The hull is built from a list of measured and predicted phases of these elements, in the same method. Most of those were relaxed by a learned potential and then loosely by DFT, which in a few left the potential's cell as it was.", "In our tests the cohesive energies of 22 transition metals missed by 0.4 eV per atom on average, and a compound carries its elements' errors in proportion.", "The states at the Fermi level are averaged over about 0.1 eV.", "A label such as Mg1 counts that element's sites, in the structure's order.", "The formation energy is relative to hcp Mg and fcc Au."], "values": {"formation_energy_eV_per_atom": -0.222, "energy_above_hull_meV_per_atom": 67, "cohesive_energy_eV_per_atom": 2.22, "band_gap_eV": 0.0, "states_at_fermi_level_per_eV_per_atom": 0.26, "unenhanced_sommerfeld_coefficient_mJ_per_K2_per_mol_of_atoms": 0.61, "density_g_per_cm3": 4.44, "volume_Å3_per_atom": 19.85, "magnetic_order": "none", "formation_energy_with_spin_orbit_eV_per_atom": -0.229, "band_gap_with_spin_orbit_eV": 0.0, "states_at_fermi_level_with_spin_orbit_per_eV_per_atom": 0.25, "dimensions_of_bonding": 3, "is_polar": false, "nearest_neighbours_Å": {"Mg–Mg": 2.91, "Mg–Au": 2.96}, "neighbours": {"Mg1": "9 Mg (6 at 3.04 and 3 at 3.07 Å) and 3 Au at 3.07 Å [anticuboctahedron]", "Mg2": "10 Mg (2 at 2.91, 4 at 3.04 and 4 at 3.15 Å) and 2 Au at 2.96 Å [anticuboctahedron]", "Au": "12 Mg (6 at 2.96 and 6 at 3.07 Å) [anticuboctahedron]"}, "lowest_mixture_of_other_formulas": [{"formula": "Mg3Au", "space_group": "P6_3cm", "share_of_atoms": 0.667, "formation_energy_eV_per_atom": -0.434, "structure_is_from": "the Materials Project"}, {"formula": "Mg", "share_of_atoms": 0.333}], "energy_above_that_mixture_meV_per_atom": 67}, "structure": {"cell": {"a": 5.314, "c": 4.87}, "sites": [["Mg", "2c", "1/3", "2/3", 0], ["Mg", "3g", 0.3164, 0, 0.5], ["Au", "1a", 0, 0, 0]], "relaxed_in": "r²SCAN", "before_relaxation": {"source": "a calculated one from the Open Quantum Materials Database", "space_group": "P-62m", "cell": {"a": 5.315, "c": 4.904}, "sites": [["Mg", "2c", "1/3", "2/3", 0], ["Mg", "3g", 0.3194, 0, 0.5], ["Au", "1a", 0, 0, 0]]}}, "notes_on_the_results": {"notes": ["Another structure of this formula, one from Alexandria in space group Cmcm, lies 5 meV per atom below the crystal, which counts as a tie, and its volume is about 7% larger.", "No moments survive from a start with parallel spins."]}, "run_times": {"relaxation_and_ground_state": ["The learned potential PET-MAD, first guess at the structure, which DFT may not use (6 atoms): 13 s on 4 vCPUs (AMD EPYC).", "r²SCAN single point, 4 runs (6 atoms): from 10 s (392 k-points, light settings) to 26 s (10×10×10 k-mesh) on 4 vCPUs (Intel Xeon), summing to 76 s.", "r²SCAN relaxation (6 atoms, 392 k-points, 5 steps): 9 s on 4 vCPUs (AMD EPYC).", "r²SCAN relaxation (6 atoms, 10×10×10 k-mesh, 4 steps): 8 s on 16 vCPUs (AMD EPYC).", "r²SCAN single point with band energies (6 atoms, 8×8×8 k-mesh, bands at 172 k-points): 32 s on 4 vCPUs (Intel Xeon).", "r²SCAN single point with density of states (6 atoms, 6×6×6 k-mesh, 12×12×12 k-mesh for the density of states): 24 s on 4 vCPUs (Intel Xeon).", "r²SCAN+SOC single point with density of states (6 atoms, 6×6×6 k-mesh, 12×12×12 k-mesh for the density of states): 26 s on 16 vCPUs (Intel Xeon).", "Together these used 19 vCPU-minutes."]}}